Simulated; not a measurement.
{"formula": "Y4NiS3", "space_group": "P2/c", "property": "orbital make-up of the electronic states", "method": {"name": "r²SCAN, with Löwdin's projections of the states", "program": "our DFT code", "known_error": "In our tests on 61 crystals, our DFT code and VASP agreed within 0.05 eV on a centre and 1 point on a share nine times in ten, but another choice of orbitals often changes a share by 10 to 60% of itself, and typically moves a centre by 0.1 eV, or by 0.3 for an early metal's d and 0.7 for a metal's p."}, "notes": ["Our DFT code projects the states on free atoms' orbitals, made orthogonal by Löwdin's method, and our own script averages over energy, so counts and shares are approximate.", "A shell's centre is the mean energy of the middle 80% of its filled states, over all its element's atoms, and its marks are the means around their 10% and 90% points. Its count includes its share of the bonds, so a formally empty shell has one too.", "Energies are from the Fermi level, and states are counted down to −12 eV, or −17 for Y 4d and S 3p. A shell may have gaps between its marks, so its centre is a mean and needn't be a level. Weight in a distant band can pull a mark far out, and the centre too.", "Densities of states are of both spins, and are converged to about 5%, except beside narrow peaks and in dips. Those at the Fermi level are averaged over about 0.1 eV, so beside a steep edge they take in its tail.", "The rest of the states lies in shells that aren't named, such as most elements' outer s, or in no orbital, as between the atoms. Most metals' empty p shells aren't projected on, so their neighbours' counts and shares take in part of that weight.", "The d shell of Y is wide enough to take in part of the neighbours' states, so its weight in the filled states and at the Fermi level can be too high."], "structure": {"cell": {"a": 6.919, "b": 7.881, "c": 6.707, "beta": 109.27}, "sites": [["Y", "4g", 0.2408, 0.1381, 0.4917], ["Y", "4g", 0.2419, 0.3784, 0.0035], ["Ni", "2e", 0, 0.3806, 0.25], ["S", "2e", 0, 0.8808, 0.25], ["S", "2f", 0.5, 0.1148, 0.25], ["S", "2f", 0.5, 0.6283, 0.25]], "relaxed_in": "r²SCAN", "starting_structure": "a calculated one from the Alexandria database"}, "values": {"filled_shells": {"Y 4d": {"electrons_per_atom": 2.1, "centre_eV": null, "lower_mark_eV": null, "upper_mark_eV": -0.3}, "Ni 3d": {"electrons_per_atom": 8.9, "centre_eV": -2.02, "lower_mark_eV": -2.3, "upper_mark_eV": -1.7}, "S 3p": {"electrons_per_atom": 4.7, "centre_eV": -4.98, "lower_mark_eV": -6.0, "upper_mark_eV": -4.0}}, "states_at_the_fermi_level_per_eV_per_atom": 0.4, "mean_states_per_eV_per_atom_in_ranges_from_the_fermi_level": {"−1.5 to 0 eV": 0.33, "−0.3 to 0 eV": 0.45, "0 to 0.3 eV": 0.46, "0 to 1.5 eV": 0.47}, "shares_at_the_fermi_level_percent": {"Y 4d": 72, "Ni 3d": 9, "S 3p": 4, "the rest": 15}, "states_at_the_fermi_level_per_eV_per_atom_of_its_element": {"Y 4d": 0.57, "Ni 3d": 0.28, "S 3p": 0.047}}, "ground_state": {"method": "r²SCAN", "program": "our DFT code", "energy_above_hull_meV_per_atom": 29, "magnetic_order": "none"}, "notes_on_the_results": {"notes": ["Part of Y 4d lies far down, among the s bands, which pull its lower mark down to −9.1 eV, and can pull its centre too, which comes out at −3.04 eV, so neither is given as a value.", "Within 1.5 eV of the Fermi level the density of states, per eV and atom and averaged over about 0.1 eV, is highest (0.68) at −0.50 eV. Unaveraged, it is under 0.002, as in a gap or a very light band, from about −1.73 to −1.03 eV."]}, "run_times": {"this_property": ["Our DFT code, r²SCAN single point with density of states (16 atoms, 180 k-points, 990-point k-mesh for the density of states): 66 s on 16 vCPUs (AMD EPYC)."]}}